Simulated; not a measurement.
{"formula": "Li3Pb2Cl7", "space_group": "Cmc2_1", "property": "electric field gradients and quadrupole couplings", "method": {"name": "r²SCAN+rVV10", "program": "dft", "known_error": "In our tests on 74 crystals, 83 quadrupole couplings of various elements lay typically 10% from the measured ones, and within 25% four times in five, though small ones can be far off."}, "notes": ["The gradients are for atoms at rest. Vzz is the tensor's principal value of largest size. A coupling is the size of eQVzz/h, for the isotope's tabulated quadrupole moment Q (Stone, IAEA, INDC(NDS)-0833, 2021). A site's number counts its element's sites in the structure's order.", "Spin–orbit coupling is left out, which can move the gradients at and beside Pb. In our tests it moved some heavy elements' by next to nothing, and Bi's in Bi₂Se₃ by over half.", "We haven't compared a gradient at Pb with measurement, so the known error doesn't cover it.", "The remaining notes are on the crystal's structure and ground state.", "Without spin–orbit coupling, the gap in r²SCAN+rVV10 of a halide of Tl or Pb is typically about 10% too narrow.", "With spin–orbit coupling a gap in r²SCAN+rVV10 is usually too narrow, so it needn't be nearer the real one than the gap without."], "caution": "Some of these results are doubtful; see the notes after them.", "values": {"sites": {"Li1": {"Vzz_1e21_V_per_m2": 0.088, "asymmetry": 0.31, "isotope": "7Li", "quadrupole_coupling_size_MHz": 0.085, "highest_NQR_line_MHz": 0.043}, "Li2": {"Vzz_1e21_V_per_m2": -0.053, "asymmetry": 0.96, "isotope": "7Li", "quadrupole_coupling_size_MHz": 0.051, "highest_NQR_line_MHz": 0.029}, "Pb": {"Vzz_1e21_V_per_m2": -6.2, "asymmetry": 0.8}, "Cl1": {"Vzz_1e21_V_per_m2": -0.84, "asymmetry": 0.24, "Vzz_axis": "at 67° to its shortest bond (to Li)", "isotope": "35Cl", "quadrupole_coupling_size_MHz": 1.66, "highest_NQR_line_MHz": 0.836}, "Cl2": {"Vzz_1e21_V_per_m2": 6.66, "asymmetry": 0.86, "Vzz_axis": "at 69° to its shortest bond (to Li)", "isotope": "35Cl", "quadrupole_coupling_size_MHz": 13.2, "highest_NQR_line_MHz": 7.34}, "Cl3": {"Vzz_1e21_V_per_m2": -7.13, "asymmetry": 0.36, "Vzz_axis": "at 78° to its shortest bond (to Li)", "isotope": "35Cl", "quadrupole_coupling_size_MHz": 14.1, "highest_NQR_line_MHz": 7.19}, "Cl4": {"Vzz_1e21_V_per_m2": 3.86, "asymmetry": 0.68, "Vzz_axis": "at 75° to its shortest bond (to Li)", "isotope": "35Cl", "quadrupole_coupling_size_MHz": 7.62, "highest_NQR_line_MHz": 4.1}}}, "structure": {"cell": {"a": 24.226, "b": 6.877, "c": 6.936}, "sites": [["Li", "4a", 0, 0.2332, 0], ["Li", "8b", 0.2126, 0.3124, 0.0057], ["Pb", "8b", 0.1003, 0.2149, 0.4603], ["Cl", "4a", 0, 0.0482, 0.715], ["Cl", "8b", 0.0769, 0.4044, 0.0984], ["Cl", "8b", 0.1574, 0.1105, 0.7942], ["Cl", "8b", 0.2056, 0.3661, 0.3675]], "relaxed_in": "r²SCAN+rVV10", "starting_structure": "a calculated one from the Alexandria database"}, "ground_state": {"method": "r²SCAN+rVV10", "program": "dft", "energy_above_hull_meV_per_atom": 69, "magnetic_order": "none"}, "notes_on_the_results": {"notes": ["By Löwdin's projections, Cl2's p orbital along the axis of Vzz holds 1.75 electrons, and the two across it 1.91 each on average; Cl3's p orbital along the axis of Vzz holds 1.94 electrons, and the two across it 1.80 each on average; Cl4's p orbital along the axis of Vzz holds 1.80 electrons, and the two across it 1.92 each on average. These counts move charge from anions to cations, so they compare only between sites with like neighbours, and to about 0.03 electron. In our tests an imbalance of under 0.2 electron followed the gradient poorly.", "Where the asymmetry is near 1, Vzz's sign and axis say little.", "The remaining notes are on the crystal's structure and ground state.", "The crystal's relaxation moved far from the starting structure."]}, "run_times": {"this_property": ["r²SCAN+rVV10 single point with electric field gradients (24 atoms, 72 k-points): 13 s on 16 vCPUs (AMD EPYC).", "r²SCAN+rVV10 single point (24 atoms, 72 k-points): 36 s on 16 vCPUs (Intel Xeon).", "Together these used 13 vCPU-minutes."]}}